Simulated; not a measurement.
{"fragment": "NH3", "formula": "H3N", "face": "Al₃Sc(111)", "about": "Part of a network of reactions for the thermal atomic layer deposition of Al3Sc on itself. The slab was cut from the crystal at rev-vdW-DF2's lattice (a = 4.094 Å), and is 7.3 Å thick, with its lowest 50% of atoms held and Al and Sc outermost. In rev-vdW-DF2 it had the lowest surface energy of 9 endings of 5 low-index faces that aren't polar, each in its smallest cell, at chemical potentials midway between those of the film's equilibria with its two neighbouring solids. In rev-vdW-DF2's tests of this slab with Cl, CO and an adatom, a finer k-mesh than the energies' moved an energy of adsorption by up to 0.03 eV (2.3%), a wider cell (where the site was the same) by 0.04 eV (2.8%), and more held layers by 0.11 eV (7.6%), where the percentages are of those energies' mean size.", "method": "Plane-wave PAW DFT. rev-vdW-DF2 made the structures and vibrations, from starts that learned potentials proposed, and r²SCAN+rVV10, optB88-vdW and RPBE are single points on those structures. optB88-vdW is close kin to rev-vdW-DF2, so their agreement shows little, and RPBE has no dispersion, so it binds large fragments too weakly. A star marks what is adsorbed. Each fragment is alone in its cell on a clean face, where a film that grows is crowded and rough. Energies are electronic, with no zero-point energy unless they say so. The slab is Al48Sc16, with its lowest 32 atoms held, in a cell of 1.16 nm² by 22.5 Å, with a dipole correction. Its k-mesh is 2×2 shifted for structures and 3×3 shifted for energies, which are extrapolated from a Gaussian smearing of 0.2 eV. Each energy had a search for lower electronic states. rev-vdW-DF2's also tested for a magnet, and the other methods have spin only where it found one. Free molecules and solids were relaxed in rev-vdW-DF2 too, in cells and meshes of their own, and each method has one cutoff for them and the slab. Atoms count as bonded within 1.22 times the sum of their covalent radii plus 0.1 Å, and hollows of different stacking aren't told apart. Wavenumbers are with the slab held still, so by the reduced mass the stretch of a bond to one of its atoms is too low, by up to about half where that atom is much the lighter.", "search": "The learned potential PET-MAD relaxed 32 starts, which were made by docking it at random sites. It then tried 16 changes to the lowest. Another learned potential relaxed 96 more starts. DFT relaxed 3 of the proposed structures.", "known_errors": ["Against 9 binding energies of H, O and small molecules on Ru, Rh and Ir, derived from measurements, the mean absolute error was 0.33 eV (29% of the mean size) in rev-vdW-DF2, 0.49 (43%) in r²SCAN+rVV10, 0.33 (29%) in optB88-vdW and 0.29 (25%) in RPBE. In rev-vdW-DF2, all of them were too strong. RPBE's error is mostly that of NH₃ and two alkanes, which it binds too weakly or not at all. In rev-vdW-DF2, 7 differences between them of over 0.2 eV (0.61 on average) were 25% off, and 100% had the right sign. So rev-vdW-DF2 missed our pass mark (0.2 eV and 25%, with differences under 50% off and 85% right in sign). Trends between faces are barely tested. No measured case had a halogen, a precursor or a large ligand, or was on Mo or a compound.", "A random 75 early fragments were searched again, about three times as hard and from another seed. In rev-vdW-DF2 that found a state over 0.1 eV lower (3% of a mean formation energy) in 6 of them, by at most 0.8 eV. The larger ones among them had had about 50 to 65 starts on PET-MAD, where later ones have 112."], "adsorption_energy_eV": {"reaction": "NH3(g) → NH3*", "rev-vdW-DF2": -1.03, "r²SCAN+rVV10": -1.11, "optB88-vdW": -1.04, "RPBE": -0.65, "range": "0.46 eV, 48% of their mean size (0.08 eV without RPBE)", "signs": "agree"}, "desorption": {"about": "Whole, by detailed balance with an ideal gas, assuming that every collision sticks with no barrier, on 15 sites a nm². It may react sooner. The adsorbate's atoms vibrate harmonically on a rigid slab, with imaginary modes and those under 50 cm⁻¹ raised to that, which understates the entropy of what is loosely bound.", "°C": [200, 300, 400], "rev-vdW-DF2_zero_point_change_on_adsorbing_eV": 0.09, "free_energy_of_adsorption_at_10_Pa_eV": {"rev-vdW-DF2": [0.07, 0.28, 0.49], "r²SCAN+rVV10": [-0.02, 0.19, 0.4], "optB88-vdW": [0.06, 0.27, 0.48], "RPBE": [0.44, 0.65, 0.86]}, "log10_rate_constant_per_s": {"rev-vdW-DF2": [5.0, 6.7, 7.9], "r²SCAN+rVV10": [4.1, 6.0, 7.2], "optB88-vdW": [4.9, 6.6, 7.8], "RPBE": [9.0, 10.0, 10.7], "range": [4.9, 4.0, 3.5], "range_without_RPBE": [0.9, 0.7, 0.7]}}, "in_rev-vdW-DF2": {"bonded": "N to 1 Sc", "bonds_to_the_slab_Å": {"N1–Sc(s)": [2.36]}, "own_bonds_Å": {"N1–H2": 1.02, "N1–H3": 1.02, "N1–H4": 1.02}, "bader_charge_e": 0.0, "bader_charges_e": {"N1": -1.11, "H2": 0.37, "H3": 0.37, "H4": 0.37}, "work_function_eV": {"clean": 4.43, "with_it": 3.77}, "d_band_centre_of_the_bonded_atoms_when_clean_eV": 1.95, "largest_move_of_a_slab_atom_Å": 0.18, "wavenumbers_cm-1": "76 97 105 273 450 453 1134 1586 1588 3334 3451 3451", "poses_and_their_eV_above_it_on_the_structures_mesh": [["N to 1 Sc", 0.0], ["N to 1 Al", 0.42]], "structure_Å": "N1 0.00 0.00 2.34; H2 0.81 -0.51 2.71; H3 -0.85 -0.44 2.71; H4 0.04 0.95 2.71; Sc(s) 0.00 0.00 -0.01"}, "run_times": ["a search for a fragment's poses with the learned potential PET-MAD (68 atoms): 129 s on 16 vCPUs (AMD EPYC).", "relaxations with a learned potential, and not DFT (68 atoms): 5 s on one shared H100.", "rev-vdW-DF2 relaxation of a slab, 4 runs (64 to 68 atoms): 17 to 130 s each on 16 vCPUs (AMD EPYC).", "rev-vdW-DF2 single point on a slab, with a search for lower electronic states, 3 runs (64 to 68 atoms): 12 to 156 s each on 16 vCPUs (AMD EPYC).", "r²SCAN+rVV10 single point on a slab, with a search for lower electronic states, 2 runs (64 to 68 atoms): 69 to 77 s each on 16 vCPUs (AMD EPYC).", "optB88-vdW single point on a slab, with a search for lower electronic states, 2 runs (64 to 68 atoms): 29 to 35 s each on 16 vCPUs (AMD EPYC).", "RPBE single point on a slab, with a search for lower electronic states, 2 runs (64 to 68 atoms): 25 to 29 s each on 16 vCPUs (AMD EPYC).", "rev-vdW-DF2 force constants of an adsorbate by finite differences in the DFT code (68 atoms): 357 s on 16 vCPUs (AMD EPYC)."]}